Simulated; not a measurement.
{"formula": "Ag2CoTi2S6", "space_group": "C2/m", "property": "effective masses", "method": {"name": "r²SCAN without spin–orbit coupling or phonons, as the bare bands' conductivity masses, averaged over each edge's carriers at 300 K", "program": "The DFT code and BoltzTraP2 26.3.1", "known_error": "We have no test on magnets or on bands as narrow as its holes', whose masses depend strongly on the functional, and whose real carriers often hop as small polarons."}, "notes": ["A carrier's mass is the harmonic mean over directions.", "The distance to the next band is the least at one k-point, among the states within 0.1 eV of the edge.", "The masses are averaged over magnetic domains.", "The moments are held in their order, which a real crystal may have lost at 300 K. Another order, even of nearly the same energy, can halve or double a heavy mass.", "The remaining notes are on the crystal's structure and ground state.", "r²SCAN can choose the wrong magnetic order, or give one to a crystal that really has none."], "caution": "Some of these results are doubtful; see the notes after them.", "values": {"electron_mass_mₑ": 1.5, "electron_masses_by_direction_mₑ": {"at 7° from the normal to the bc plane": 0.82, "along b": 2.6, "at 7° from c": 2.9}, "electron_density_of_states_mass_mₑ": 2.8, "effective_density_of_conduction_states_at_300_K_per_cm3": 1.2e+20, "distance_to_the_next_conduction_band_of_its_spin_eV": 0.0, "hole_mass_mₑ": 4.1, "hole_masses_by_direction_mₑ": {"along b": 2.2, "at 16° from a": 4.9, "at 16° from the normal to the ab plane": 13}, "hole_density_of_states_mass_mₑ": 3.9, "effective_density_of_valence_states_at_300_K_per_cm3": 1.9e+20, "distance_to_the_next_valence_band_of_its_spin_eV": 0.26}, "structure": {"cell": {"a": 5.884, "b": 10.367, "c": 7.259, "beta": 96.84}, "sites": [["Ag", "4g", 0, 0.1488, 0], ["Co", "2c", 0, 0, 0.5], ["Ti", "4h", 0, 0.3527, 0.5], ["S", "4i", 0.3417, 0, 0.7015], ["S", "8j", 0.1252, 0.1606, 0.322]], "relaxed_in": "r²SCAN", "starting_structure": "a calculated one from the Alexandria database"}, "ground_state": {"method": "r²SCAN", "program": "dft", "energy_above_hull_meV_per_atom": 70, "magnetic_order": "antiferromagnetic"}, "notes_on_the_results": {"notes": ["The gap of these bands, 0.47 eV, is well under HSE06's, 1.36, but HSE06 can overstate the gaps of such compounds, so either may be the nearer.", "The real crystal may be a metal, without these band edges.", "The magnetic cell is twice as large as the crystal's primitive cell. That folds the bands, so the next band can be the same one, brought from another wavevector.", "The remaining notes are on the crystal's structure and ground state.", "Without a U, the gap in r²SCAN of a compound with moments on an open d shell can be several times too narrow."]}, "run_times": {"this_property": ["r²SCAN single point with band energies, 6 runs (22 atoms, 96 k-points, spin-polarised): from 37 s (bands at 1 k-point) to 2.5 min (bands at 320 k-points) on 16 vCPUs (AMD EPYC), summing to 10 min.", "BoltzTraP2, band interpolation and Boltzmann transport (22 atoms, 14 bands, 577 irreducible k-points): 8 s on 4 vCPUs (AMD EPYC).", "Together these used 2.8 vCPU-hours."]}}